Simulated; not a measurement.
{"formula": "ScNb2Rh9", "space_group": "P4/mmm", "property": "orbital make-up of the electronic states", "method": {"name": "r²SCAN, with Löwdin's projections of the states", "program": "our DFT code", "known_error": "In our tests on 61 crystals, our DFT code and VASP agreed within 0.05 eV on a centre and 1 point on a share nine times in ten, but another choice of orbitals often changes a share by 10 to 60% of itself, and typically moves a centre by 0.1 eV, or by 0.3 for an early metal's d and 0.7 for a metal's p."}, "notes": ["Our DFT code projects the states on free atoms' orbitals, made orthogonal by Löwdin's method, and our own script averages over energy, so counts and shares are approximate.", "A shell's centre is the mean energy of the middle 80% of its filled states, over all its element's atoms, and its marks are the means around their 10% and 90% points. Its count includes its share of the bonds, so a formally empty shell has one too.", "Energies are from the Fermi level, and states are counted down to −12 eV, or −17 for Sc 3d and Nb 4d. A shell may have gaps between its marks, so its centre is a mean and needn't be a level. Weight in a distant band can pull a mark far out, and the centre too.", "Densities of states are of both spins, and are converged to about 5%, except beside narrow peaks and in dips. Those at the Fermi level are averaged over about 0.1 eV, so beside a steep edge they take in its tail.", "The rest of the states lies in shells that aren't named, such as most elements' outer s, or in no orbital, as between the atoms. Most metals' empty p shells aren't projected on, so their neighbours' counts and shares take in part of that weight.", "The d shell of Sc is wide enough to take in part of the neighbours' states, so its weight in the filled states and at the Fermi level can be too high."], "values": {"filled_shells": {"Sc 3d": {"electrons_per_atom": 1.8, "centre_eV": -2.37, "lower_mark_eV": -4.6, "upper_mark_eV": -0.4}, "Nb 4d": {"electrons_per_atom": 4.0, "centre_eV": -3.15, "lower_mark_eV": -5.2, "upper_mark_eV": -0.6}, "Rh 4d": {"electrons_per_atom": 8.2, "centre_eV": -2.8, "lower_mark_eV": -4.9, "upper_mark_eV": -0.8}}, "states_at_the_fermi_level_per_eV_per_atom": 0.62, "mean_states_per_eV_per_atom_in_ranges_from_the_fermi_level": {"−1.5 to 0 eV": 1.19, "−0.3 to 0 eV": 0.87, "0 to 0.3 eV": 0.58, "0 to 1.5 eV": 0.48}, "shares_at_the_fermi_level_percent": {"Rh 4d": 68, "Nb 4d": 12, "Sc 3d": 4, "the rest": 15}, "states_at_the_fermi_level_per_eV_per_atom_of_its_element": {"Sc 3d": 0.33, "Nb 4d": 0.43, "Rh 4d": 0.56}}, "structure": {"cell": {"a": 3.877, "c": 11.634}, "sites": [["Sc", "1a", 0, 0, 0], ["Nb", "2g", 0, 0, 0.3308], ["Rh", "1c", 0.5, 0.5, 0], ["Rh", "2e", 0, 0.5, 0.5], ["Rh", "2h", 0.5, 0.5, 0.3361], ["Rh", "4i", 0, 0.5, 0.1722]], "relaxed_in": "r²SCAN", "starting_structure": "a calculated one from the Alexandria database"}, "ground_state": {"method": "r²SCAN", "program": "our DFT code", "energy_above_hull_meV_per_atom": 5, "magnetic_order": "none"}, "notes_on_the_results": {"notes": ["Within 1.5 eV of the Fermi level the density of states, per eV and atom and averaged over about 0.1 eV, is highest (1.73) at −1.25 eV. Within 1.5 eV of the Fermi level it is lowest (0.15) at +1.25 eV."]}, "run_times": {"this_property": ["Our DFT code, r²SCAN single point with density of states (12 atoms, 243 k-points, 1,734-point k-mesh for the density of states): 21 s on 16 vCPUs (AMD EPYC)."]}}